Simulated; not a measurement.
{"formula": "BaY2Si6", "space_group": "P6/mmm", "property": "optical response and colour of a metal", "method": {"name": "r²SCAN", "program": "dft", "known_error": "In our tests on 21 metals, its reflectance near 633 nm missed the measured one by 4 percentage points in the median, but by 19 to 28 in copper, TiN and AuAl₂, and in an earlier test by 38 in VN."}, "notes": ["The spectrum is that of independent particles, without local fields or spin–orbit coupling. The free electrons' damping isn't calculated, but taken as 0.1 eV. The transitions between bands are smeared by 0.1 eV, and their lifetimes, which would smooth peaks and dips, are left out.", "A reflectance is a flat surface's at normal incidence, and the colour is that of its mirror reflection in daylight. They and ε are means over polarisations. The film is free-standing and has that mean ε, and the sunlight is AM1.5G. The sphere is far smaller than the wavelength, and a value for a range is a mean over photon energy.", "The lowest plasmon is taken as the first energy at which ε₁ rises through zero with an ε₂ under 2, or under 5 if that zero is sharp. The strongest peak of energy loss can lie far higher. Over 8 eV ε₁ often grazes zero, so the plasmon can be many eV wide, and another zero could have counted. Its energy hasn't been tested against measurement."], "structure": {"cell": {"a": 7.197, "c": 4.222}, "sites": [["Ba", "1a", 0, 0, 0], ["Y", "2c", "1/3", "2/3", 0], ["Si", "6k", 0.3407, 0, 0.5]], "relaxed_in": "r²SCAN", "starting_structure": "a guess, made by putting other elements into a known structure and scaling its cell"}, "values": {"unscreened_plasma_energy_of_free_electrons_eV": 5.23, "least_unscreened_plasma_energy_over_polarisations_eV": 3.85, "polarisation_of_plasmon_and_onset": "across c", "lowest_plasmon_eV": 14.31, "interband_onset_eV": null, "reflectance_percent": {"450 nm": 59, "550 nm": 67, "633 nm": 72, "650 nm": 73}, "permittivity_at_633_nm": {"ε1": -17, "ε2": 16}, "interband_ε2": {"0.5 eV": 68, "0.75 eV": 65, "1 eV": 54, "1.25 eV": 45, "1.5 eV": 30, "2 eV": 15, "3 eV": 7.3, "5 eV": 8.8}, "plasmonic_quality_−ε1/ε2_at_633_nm": 1.1, "colour_CIELAB": {"L*": 86, "a*": 0, "b*": 7, "C*": 7}, "sunlight_absorbed_by_an_opaque_piece_percent": 31, "daylight_through_a_10_nm_film_percent": 28, "width_of_hyperbolic_range_eV": 0.0, "absorption_of_a_small_sphere_in_water_um2_per_um3": {"400 to 700 nm": 19, "700 to 1350 nm": 3.4}, "mean_interband_ε2_from_800_to_2500_nm": 52}, "ground_state": {"method": "r²SCAN", "program": "dft", "energy_above_hull_meV_per_atom": 159, "magnetic_order": "none"}, "notes_on_the_results": {"notes": ["The free electrons' plasma energy is 5.23 eV (5.8 across c and 3.9 along c). The plasmon is given for light polarised across c, where the crystal conducts best. With the transitions between bands, the lowest plasmon lies at 14.31 eV, where that polarisation's ε₁ rises through zero and ε₂, with the free electrons' part, is 0.37.", "Up to 8 eV, the mean ε₂ of the transitions between bands has a local peak of 9.9 at 4.6 eV. For light polarised across c, the ε₂ of the transitions between bands is already over 1 at 0.3 eV, the lowest energy that is looked at, so no onset is given. A clear window, in which it stays under 1 just above the plasmon, is looked for only where the plasmon lies under 5 eV.", "At 633 nm, by axis, ε is −23 + 18i across c and −5.2 + 13i along c. Depending on the polarisation, it reflects 79% across c and 56% along c, a contrast of 23 points.", "The absorption of a small sphere of it in water has no strong, clear peak between 0.5 and 5 eV, but rises to 58 μm² per μm³ by 5 eV. The sphere's plasmon needs ε₁ near −3.5 and a small ε₂.", "From 2.65 eV to 4.07 eV, ε₁ is negative for one polarisation and positive for another, and that is the widest of several such stretches. But to count as hyperbolic it has to be larger in size than ε₂ in both, and no such range is 0.05 eV wide. Within that stretch it comes nearest at 3.34 eV, where ε is −3.4 + 6.8i across c and 4.0 + 8.3i along c."]}, "run_times": {"this_property": ["r²SCAN single point with independent-particle optics (9 atoms, 360 k-points, 99 bands, k·p interpolation between the k-points): 47 s on 4 vCPUs (AMD EPYC)."]}}